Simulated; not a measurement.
{"formula": "AgZnAsO4", "space_group": "I-4", "property": "refractive index and optical absorption", "method": {"name": "r²SCAN by independent particles, moved to HSE06's gap, without excitons, local fields, phonons or spin–orbit coupling", "program": "dft", "known_error": "In our tests on 54 crystals with direct gaps over 1.2 eV, it missed the refractive index measured below the gap by 3% on average, while Abbe numbers were about a quarter too high, and absorption near the edge was often only half the measured."}, "notes": ["The onsets share the error of HSE06's gap. In our tests on 80 compounds of Cu or Ag, HSE06 missed the measured gap by 0.35 eV on average, and was usually too narrow.", "The remaining notes are on the crystal's structure and ground state.", "r²SCAN puts Cu's and Ag's filled d levels too high, so such a compound's gap is typically 0.8 to 1.5 eV too narrow, and can close."], "caution": "Some of these results are doubtful; see the notes after them.", "structure": {"cell": {"a": 5.048, "c": 8.002}, "sites": [["Ag", "2a", 0, 0, 0], ["Zn", "2c", 0, 0.5, 0.25], ["As", "2b", 0, 0, 0.5], ["O", "8g", 0.1661, 0.2216, 0.3805]], "relaxed_in": "r²SCAN", "starting_structure": "a calculated one from the Alexandria database"}, "values": {"refractive_index_at_long_wavelengths": 1.8, "electronic_permittivity": 3.23, "refractive_index_at_589_nm": 1.83, "refractive_index_at_589_nm_by_polarisation": {"across c": 1.85, "along c": 1.81}, "birefringence_at_long_wavelengths": 0.033, "birefringence_at_589_nm": 0.038, "abbe_number": 29, "onset_of_direct_absorption_at_1_per_μm_eV": 3.49, "onset_above_band_gap_eV": 0.69, "onset_of_direct_absorption_at_10_per_μm_eV": 4.91, "direct_absorption_at_589_nm_per_μm": 0, "efficiency_of_an_ideal_solar_cell_0.5_μm_thick_by_direct_absorption_percent": 1.0}, "ground_state": {"method": "r²SCAN", "program": "dft", "energy_above_hull_meV_per_atom": 19, "magnetic_order": "none"}, "notes_on_the_results": {"notes": ["Every transition is moved up by 1.39 eV, which makes the least direct gap 3.41 eV, as in HSE06. The band gap in HSE06 is 2.80 eV, and without phonons nothing is absorbed between the two.", "The transition across r²SCAN's least direct gap, at Γ, is weak: its Kane energy 2|p|²/m is 0.35 eV, as a mean over polarisations (0.00 across c and 1.0 along c). The first transition at that point whose mean Kane energy is 1 eV or more lies 0.42 eV higher.", "Some polarisation reaches 1 per μm at 3.42 eV, and at 3.63 eV all of them do, a spread of 0.20 eV. By axis, it is first reached at 3.63 eV across c and 3.42 eV along c.", "Up to 10 eV, the mean ε₂, smoothed, has peaks of 1.8 at 7.0 eV and 3.0 at 9.6 eV.", "Sunlight (AM1.5G) offers 3.1 mA/cm² above the band gap of 2.80 eV, of which a film 500 nm thick on a mirror, with no reflection at its front, absorbs 0.4 by direct transitions. With only the radiative loss of a perfect absorber with that gap, a film's efficiency would be 1.0%. With so indirect a gap a real film also absorbs with a phonon's help, as silicon does, and could be far more efficient.", "Spin–orbit coupling, which is left out, narrows the band gap by 0.06 eV, and may move the onsets by as much."]}, "run_times": {"this_property": ["HSE06 single point with band energies (7 atoms, 6×6×6 k-mesh, bands at 1 k-point): 36 s on 16 vCPUs (AMD EPYC).", "r²SCAN single point with independent-particle optics, 2 runs (7 atoms, 6×6×6 k-mesh): 12 s (1 k-point for the optics, 11 empty bands) and 94 s (23 empty bands) on 4 vCPUs (AMD EPYC).", "Together these used 17 vCPU-minutes."]}}